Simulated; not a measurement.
{"formula": "CaPd2Pt", "space_group": "R-3m", "property": "orbital make-up of the electronic states", "method": {"name": "r²SCAN, with Löwdin's projections of the states", "program": "our DFT code", "known_error": "In our tests on 61 crystals, our DFT code and VASP agreed within 0.05 eV on a centre and 1 point on a share nine times in ten, but another choice of orbitals often changes a share by 10 to 60% of itself, and typically moves a centre by 0.1 eV, or by 0.3 for an early metal's d and 0.7 for a metal's p."}, "notes": ["Our DFT code projects the states on free atoms' orbitals, made orthogonal by Löwdin's method, and our own script averages over energy, so counts and shares are approximate.", "A shell's centre is the mean energy of the middle 80% of its filled states, over all its element's atoms, and its marks are the means around their 10% and 90% points. Its count includes its share of the bonds, so a formally empty shell has one too.", "Energies are from the Fermi level, and states are counted down to −12 eV. A shell may have gaps between its marks, so its centre is a mean and needn't be a level. Weight in a distant band can pull a mark far out, and the centre too.", "Densities of states are of both spins, and are converged to about 5%, except beside narrow peaks and in dips. Those at the Fermi level are averaged over about 0.1 eV, so beside a steep edge they take in its tail.", "The rest of the states lies in shells that aren't named, such as most elements' outer s, or in no orbital, as between the atoms. Most metals' empty p shells aren't projected on, so their neighbours' counts and shares take in part of that weight.", "The empty d shell of Ca is projected on for the shares, and not for the counts.", "The d shell of Ca is wide enough to take in part of the neighbours' states, so its weight at the Fermi level can be too high.", "These states are calculated without spin–orbit coupling, which would split Pt 5d."], "values": {"filled_shells": {"Pd 4d": {"electrons_per_atom": 9.4, "centre_eV": -2.86, "lower_mark_eV": -4.7, "upper_mark_eV": -1.0}, "Pt 5d": {"electrons_per_atom": 9.2, "centre_eV": -2.71, "lower_mark_eV": -4.6, "upper_mark_eV": -0.8}}, "states_at_the_fermi_level_per_eV_per_atom": 0.71, "mean_states_per_eV_per_atom_in_ranges_from_the_fermi_level": {"−1.5 to 0 eV": 1.09, "−0.3 to 0 eV": 0.65, "0 to 0.3 eV": 0.71, "0 to 1.5 eV": 0.38}, "shares_at_the_fermi_level_percent": {"Pd 4d": 52, "Pt 5d": 29, "Ca 3d": 5, "the rest": 14}, "states_at_the_fermi_level_per_eV_per_atom_of_its_element": {"Ca 3d": 0.13, "Pd 4d": 0.74, "Pt 5d": 0.83}}, "structure": {"cell": {"a": 5.36, "c": 26.46}, "sites": [["Ca", "3a", 0, 0, 0], ["Ca", "6c", 0, 0, 0.1403], ["Pd", "18h", 0.1656, 0.8344, 0.2491], ["Pt", "3b", 0, 0, 0.5], ["Pt", "6c", 0, 0, 0.3323]], "relaxed_in": "r²SCAN", "starting_structure": "a calculated one from the Open Quantum Materials Database"}, "ground_state": {"method": "r²SCAN", "program": "our DFT code", "energy_above_hull_meV_per_atom": 57, "magnetic_order": "none"}, "notes_on_the_results": {"notes": ["Within 1.5 eV of the Fermi level the density of states, per eV and atom and averaged over about 0.1 eV, is highest (1.73) at −1.15 eV. Within 1.5 eV of the Fermi level it is lowest (0.22) at +0.95 eV."]}, "run_times": {"this_property": ["Our DFT code, r²SCAN single point with density of states, 2 runs (12 atoms, 8×8×8 k-mesh, 14×14×14 k-mesh for the density of states): 54 to 62 s each on 16 vCPUs (Intel Xeon).", "Of these, the runs added for the analysis of the shells (methods run: r²SCAN) used 14 vCPU-minutes.", "Of these, the runs added for the analysis of the Fermi level (methods run: r²SCAN) used 17 vCPU-minutes.", "A calculation may also rest on runs that weren't added for it."]}}